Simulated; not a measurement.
{"formula": "La2NiIr3Sn4", "space_group": "P-4m2", "property": "plasma frequency and Fermi velocity", "method": {"name": "r²SCAN", "program": "The DFT code and BoltzTraP2 26.3.1", "known_error": "In our tests on 28 metals, its plasma frequencies missed the measured ones by 13% in the median and were mostly too high, most of all in the magnets Fe and FeSn, at 1.7 and 2.6 times the measured."}, "notes": ["BoltzTraP2 interpolated the bands from 344 irreducible k-points. The sums over the Fermi surface are at 300 K, without spin–orbit coupling. The plasma frequency is Drude's, unscreened. All electrons are taken to have one mean free path λ, which isn't calculated. Correlations that make electrons heavier are left out.", "These are the figures of the magnetic order that is given, and can change much with that order."], "caution": "The crystal's structure or ground state is in some doubt; see the notes after the results.", "structure": {"cell": {"a": 4.506, "c": 10.733}, "sites": [["La", "2g", 0, 0.5, 0.2483], ["Ni", "1a", 0, 0, 0], ["Ir", "1b", 0.5, 0.5, 0], ["Ir", "2g", 0, 0.5, 0.633], ["Sn", "1c", 0.5, 0.5, 0.5], ["Sn", "1d", 0, 0, 0.5], ["Sn", "2g", 0, 0.5, 0.8752]], "relaxed_in": "r²SCAN", "starting_structure": "a calculated one from the Alexandria database"}, "values": {"plasma_frequency_eV": 3.6, "rms_fermi_velocity_1e5_m_per_s": 4.47, "resistivity_times_mean_free_path_1e-16_ohm_m2": 18.2, "lowest_plasma_frequency_eV": 1.94, "highest_plasma_frequency_eV": 4.19, "resistivity_times_mean_free_path_along_best_axis_1e-16_ohm_m2": 13.6, "resistivity_times_mean_free_path_along_worst_axis_1e-16_ohm_m2": 55.3}, "ground_state": {"method": "r²SCAN", "program": "dft", "energy_above_hull_meV_per_atom": 29, "magnetic_order": "antiferromagnetic"}, "notes_on_the_results": {"notes": ["The plasma frequency is 4.19 eV in the ab plane and 1.94 along c, with a root mean square of 3.60. On their own k-mesh, these sums have 0.54 states per eV and atom at the Fermi level.", "The resistivity times λ is 13.6 × 10⁻¹⁶ Ω m² in the ab plane and 55.3 along c, with a harmonic mean of 18.2.", "The remaining notes are on the crystal's structure and ground state.", "Only some starts reach its moments, and DFT often gives such a metal moments that the real one lacks, so this one's may not be real."]}, "run_times": {"this_property": ["r²SCAN single point with band energies, 7 runs (20 atoms, 256 k-points, spin-polarised): from 89 s (bands at 33 k-points) to 6.2 min (bands at 320 k-points) on 16 vCPUs (AMD EPYC), summing to 25 min.", "BoltzTraP2, band interpolation and Boltzmann transport, 4 runs (20 atoms, 32 bands): from 5 s (132 irreducible k-points) to 8 s (344 irreducible k-points) on 4 vCPUs (AMD EPYC), summing to 25 s.", "Together these used 6.7 vCPU-hours."]}}